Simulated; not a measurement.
{"formula": "La2MgRhO6", "space_group": "P2_1/c", "property": "phonon spectrum", "method": {"name": "harmonic phonons by finite displacements in r²SCAN", "program": "The DFT code for the forces and phonopy 4.13 for the interpolation, with our own scripts for the force constants and sums", "known_error": "In our tests on crystals that r²SCAN makes magnetic metals, the highest optical frequency at Γ, without any longitudinal shift, was typically 4% from the measured one and at worst 19% (12 crystals), but it gave a stable ferromagnet (hcp Co) a large imaginary mode in two programs."}, "notes": ["The force constants are from frozen waves at 8 distinct wavevectors, on a superlattice that is at least 11 Å across.", "The k-mesh stands for a supercell 44 Å across, and not the 48 or more that we aim at in a metal, to keep within our limits on one calculation's memory and time.", "The electrons are smeared by 0.15 eV, which weakens any anomaly that comes from the Fermi surface.", "The sums over the modes are given whether or not the crystal survives to each temperature, and leave out anharmonicity, thermal expansion, the electrons' part and the spins' part.", "The k-points can move a metal's low modes far: in our tests a denser mesh raised one by half in one metal, and made a large imaginary one real in another.", "The spectrum is that of this magnetic state, and weak moments that the real metal lacks could hide an instability.", "An instability that the Fermi surface causes between the calculated wavevectors could be missed, as could a weak one to a uniform strain.", "The Debye temperature is that of a Debye spectrum with the same mean frequency, and can lie far from the usual one, which rests on the sound waves.", "The dispersion's lines are in the reciprocal axes of the conventional cell, and run from Γ up to the wave that doubles the primitive cell. A point with * is interpolated, which is least sure for the lowest branches, and can make a real mode imaginary.", "Wavevectors q are in the reciprocal axes of the conventional cell.", "The remaining notes are on the crystal's structure and ground state.", "r²SCAN can choose the wrong magnetic order, or give one to a crystal that really has none."], "caution": "Some of these results are doubtful; see the notes after them.", "values": {"has_imaginary_modes": false, "highest_frequency_cm-1": 678, "optical_frequencies_at_gamma_cm-1": [80, 86, 96, 121, 124, 127, 137, 140, 145, 150, 156, 157, 159, 166, 166, 185, 186, 195, 248, 275, 276, 286, 290, 297, 303, 304, 305, 330, 337, 338, 344, 348, 356, 364, 377, 377, 380, 386, 396, 396, 403, 411, 424, 453, 468, 503, 530, 530, 543, 560, 563, 573, 573, 589, 607, 641, 675], "frequencies_at_zone_boundary_cm-1": {"q = (0, 0, 1/2)": [62, 62, 65, 65, 108, 108, 111, 111, 125, 125, 136, 136, 150, 150, 160, 160, 179, 179, 195, 195, 209, 209, 260, 260, 294, 294, 300, 300, 314, 314, 321, 321, 344, 344, 355, 355, 371, 371, 378, 378, 390, 390, 412, 412, 432, 432, 439, 439, 524, 524, 536, 536, 561, 561, 570, 570, 587, 587, 673, 673], "q = (1/2, 1/2, 1/2)": [69, 69, 77, 77, 95, 95, 114, 114, 118, 118, 133, 133, 162, 162, 171, 171, 184, 184, 204, 204, 232, 232, 267, 267, 278, 278, 292, 292, 308, 308, 323, 323, 338, 338, 344, 344, 359, 359, 377, 377, 392, 392, 406, 406, 455, 455, 460, 460, 527, 527, 537, 537, 569, 569, 585, 585, 598, 598, 648, 648], "q = (1/2, 1/2, 0)": [71, 71, 81, 81, 98, 98, 102, 102, 123, 123, 127, 127, 179, 179, 186, 186, 191, 191, 196, 196, 209, 209, 260, 260, 282, 282, 299, 299, 310, 310, 320, 320, 332, 332, 352, 352, 371, 371, 377, 377, 385, 385, 393, 393, 445, 445, 471, 471, 530, 530, 538, 538, 574, 574, 584, 584, 589, 589, 654, 654], "q = (1/2, 0, 1/2)": [79, 79, 83, 83, 95, 95, 107, 107, 123, 123, 128, 128, 162, 162, 174, 174, 189, 189, 202, 202, 207, 207, 245, 245, 279, 279, 303, 303, 316, 316, 322, 322, 342, 342, 354, 354, 359, 359, 373, 373, 384, 384, 393, 393, 454, 454, 458, 458, 524, 524, 529, 529, 567, 567, 585, 585, 592, 592, 668, 668], "q = (0, 1/2, 0)": [80, 80, 84, 84, 100, 100, 105, 105, 121, 121, 126, 126, 158, 158, 183, 183, 196, 196, 200, 200, 207, 207, 270, 270, 279, 279, 292, 292, 315, 315, 332, 332, 345, 345, 350, 350, 360, 360, 382, 382, 383, 383, 402, 402, 435, 435, 459, 459, 521, 521, 530, 530, 566, 566, 576, 576, 592, 592, 669, 669], "q = (0, 1/2, 1/2)": [80, 80, 85, 85, 97, 97, 99, 99, 123, 123, 125, 125, 169, 169, 185, 185, 193, 193, 205, 205, 209, 209, 267, 267, 275, 275, 308, 308, 314, 314, 329, 329, 339, 339, 342, 342, 369, 369, 375, 375, 379, 379, 402, 402, 440, 440, 453, 453, 526, 526, 532, 532, 560, 560, 567, 567, 594, 594, 678, 678], "q = (1/2, 0, 0)": [82, 85, 90, 95, 95, 101, 102, 107, 110, 119, 122, 123, 162, 173, 183, 184, 184, 185, 189, 207, 214, 215, 248, 264, 272, 276, 285, 306, 314, 317, 322, 332, 338, 341, 348, 352, 363, 364, 365, 367, 382, 384, 388, 397, 439, 448, 462, 469, 521, 531, 536, 541, 557, 566, 572, 574, 598, 599, 675, 676]}, "dispersion_cm-1": {"(ζ, 0, 0)": {"ζ = 0": [0, 0, 0, 80, 86, 96, 121, 124, 127, 137, 140, 145, 150, 156, 157, 159, 166, 166, 185, 186, 195, 248, 275, 276, 286, 290, 297, 303, 304, 305, 330, 337, 338, 344, 348, 356, 364, 377, 377, 380, 386, 396, 396, 403, 411, 424, 453, 468, 503, 530, 530, 543, 560, 563, 573, 573, 589, 607, 641, 675], "ζ = 1/4*": [59, 60, 87, 87, 90, 94, 114, 117, 123, 125, 130, 135, 156, 161, 164, 172, 178, 182, 183, 194, 197, 227, 260, 263, 280, 283, 296, 303, 313, 318, 329, 329, 334, 338, 350, 356, 367, 371, 377, 380, 383, 386, 390, 393, 428, 447, 453, 462, 517, 530, 531, 536, 561, 569, 574, 578, 587, 595, 663, 675], "ζ = 1/2": [82, 85, 90, 95, 95, 101, 102, 107, 110, 119, 122, 123, 162, 173, 183, 184, 184, 185, 189, 207, 214, 215, 248, 264, 272, 276, 285, 306, 314, 317, 322, 332, 338, 341, 348, 352, 363, 364, 365, 367, 382, 384, 388, 397, 439, 448, 462, 469, 521, 531, 536, 541, 557, 566, 572, 574, 598, 599, 675, 676]}, "(0, ζ, 0)": {"ζ = 0": [0, 0, 0, 80, 86, 96, 121, 124, 127, 137, 140, 145, 150, 156, 157, 159, 166, 166, 185, 186, 195, 248, 275, 276, 286, 290, 297, 303, 304, 305, 330, 337, 338, 344, 348, 356, 364, 377, 377, 380, 386, 396, 396, 403, 411, 424, 453, 468, 503, 530, 530, 543, 560, 563, 573, 573, 589, 607, 641, 675], "ζ = 1/4*": [49, 49, 65, 83, 94, 100, 113, 118, 126, 128, 131, 133, 149, 166, 169, 171, 171, 188, 192, 192, 194, 229, 267, 278, 285, 287, 289, 305, 307, 323, 325, 338, 338, 343, 346, 355, 367, 367, 381, 382, 387, 391, 395, 404, 407, 433, 458, 465, 511, 529, 531, 532, 565, 566, 571, 576, 588, 601, 654, 674], "ζ = 1/2": [80, 80, 84, 84, 100, 100, 105, 105, 121, 121, 126, 126, 158, 158, 183, 183, 196, 196, 200, 200, 207, 207, 270, 270, 279, 279, 292, 292, 315, 315, 332, 332, 345, 345, 350, 350, 360, 360, 382, 382, 383, 383, 402, 402, 435, 435, 459, 459, 521, 521, 530, 530, 566, 566, 576, 576, 592, 592, 669, 669]}, "(0, 0, ζ)": {"ζ = 0": [0, 0, 0, 80, 86, 96, 121, 124, 127, 137, 140, 145, 150, 156, 157, 159, 166, 166, 185, 186, 195, 248, 275, 276, 286, 290, 297, 303, 304, 305, 330, 337, 338, 344, 348, 356, 364, 377, 377, 380, 386, 396, 396, 403, 411, 424, 453, 468, 503, 530, 530, 543, 560, 563, 573, 573, 589, 607, 641, 675], "ζ = 1/4*": [34, 36, 65, 81, 81, 95, 119, 122, 126, 133, 136, 141, 151, 154, 161, 161, 168, 171, 188, 190, 201, 233, 265, 270, 290, 291, 296, 297, 306, 313, 331, 334, 342, 347, 349, 352, 367, 375, 378, 383, 387, 393, 401, 410, 412, 426, 447, 461, 513, 528, 528, 544, 560, 563, 572, 572, 588, 592, 658, 676], "ζ = 1/2": [62, 62, 65, 65, 108, 108, 111, 111, 125, 125, 136, 136, 150, 150, 160, 160, 179, 179, 195, 195, 209, 209, 260, 260, 294, 294, 300, 300, 314, 314, 321, 321, 344, 344, 355, 355, 371, 371, 378, 378, 390, 390, 412, 412, 432, 432, 439, 439, 524, 524, 536, 536, 561, 561, 570, 570, 587, 587, 673, 673]}}, "density_of_states": {"bin_width_cm-1": 40, "percent_of_modes": [0, 3, 10, 7, 11, 4, 4, 9, 11, 12, 2, 5, 0, 7, 9, 0, 3]}, "mean_frequency_cm-1": 320, "mean_frequency_by_element_cm-1": {"La": 122, "Mg": 346, "Rh": 264, "O": 391}, "debye_temperature_of_the_mean_frequency_K": 614, "widest_gap_cm-1": 34, "branch_groups": [{"branches": 48, "range_cm-1": [0, 472], "kinetic_energy_percent": {"O": 52, "La": 25, "Mg": 12, "Rh": 11}}, {"branches": 4, "range_cm-1": [503, 544], "kinetic_energy_percent": {"O": 92}}, {"branches": 6, "range_cm-1": [556, 607], "kinetic_energy_percent": {"O": 92}}, {"branches": 2, "range_cm-1": [641, 678], "kinetic_energy_percent": {"O": 93}}], "zero_point_energy_meV_per_atom": 59.5, "vibrational_free_energy_meV_per_atom": {"50 K": 59, "100 K": 58, "200 K": 48, "298 K": 30, "600 K": -63, "1000 K": -242}, "vibrational_entropy_J_per_K_mol_atoms": {"50 K": 1.4, "100 K": 5.4, "200 K": 13.9, "298 K": 21.2, "600 K": 36.6, "1000 K": 48.9}, "isochoric_heat_capacity_J_per_K_mol_atoms": {"50 K": 3.3, "100 K": 8.6, "200 K": 16.2, "298 K": 20.0, "600 K": 23.5, "1000 K": 24.4}, "isochoric_specific_heat_at_298_K_J_per_g_K": 0.399, "mean_on_site_force_constant_N_per_m": {"La": 152, "Mg": 179, "Rh": 558, "O": 165}, "rms_displacement_along_one_axis_at_298_K_Å": {"La": 0.074, "Mg": 0.067, "Rh": 0.053, "O": 0.084}, "rms_displacement_along_one_axis_at_0_K_Å": {"La": 0.034, "Mg": 0.047, "Rh": 0.029, "O": 0.058}, "rms_displacement_by_axis_at_298_K_Å": {"La": {"a": 0.074, "b": 0.075, "c": 0.072}, "Mg": {"a": 0.068, "b": 0.068, "c": 0.066}, "Rh": {"a": 0.052, "b": 0.054, "c": 0.053}, "O": {"a": 0.082, "b": 0.086, "c": 0.083}}}, "structure": {"cell": {"a": 5.583, "b": 5.622, "c": 9.594, "beta": 125.21}, "sites": [["La", "4e", 0.2393, 0.0389, 0.7487], ["Mg", "2a", 0, 0, 0], ["Rh", "2d", 0.5, 0, 0.5], ["O", "4e", 0.1672, 0.2113, 0.4549], ["O", "4e", 0.2532, 0.7176, 0.459], ["O", "4e", 0.3319, 0.0162, 0.2538]], "relaxed_in": "r²SCAN", "starting_structure": "a measured one from the Crystallography Open Database"}, "ground_state": {"method": "r²SCAN", "program": "dft", "energy_above_hull_meV_per_atom": 0, "magnetic_order": "ferromagnetic", "kind_of_order_is_decided_in_this_method": false}, "notes_on_the_results": {"notes": ["The zone's boundary is listed only where a wave doubles the cell. The softest mode there has 69% of its kinetic energy on La, 14% on O and 14% on Rh. La moves furthest.", "It's calculated as a metal, without LO–TO splitting, so if the real crystal has a gap, the top of each band of modes may be too low.", "The forces are those of its calculated ferromagnetic order at 0 K.", "The remaining notes are on the crystal's structure and ground state.", "The magnetic order is undecided, since the lowest states are too close to rank with confidence.", "The gap depends on the order: in r²SCAN and on the same k-points, another state, with opposed spins and no net moment, has a gap of 0.28 eV.", "Without a U, the gap in r²SCAN of a compound with moments on an open d shell can be several times too narrow.", "The ground state leaves out spin–orbit coupling, which is strong on Rh, and can change or remove the moments, and with them the order and any gap."]}, "run_times": {"this_property": ["r²SCAN single point, 145 runs (spin-polarised): from 25 s (20 atoms, 256 k-points) to 7.7 min (40 atoms, 128 k-points) on 16 vCPUs, summing to 5.8 h.", "phonopy, phonon spectrum and thermal properties from given force constants (20 atoms): 2 s on 4 vCPUs (Intel Xeon).", "phonopy, phonon density of states from given force constants (20 atoms): 2 s on 4 vCPUs (Intel Xeon).", "phonopy, phonon dispersion from given force constants (20 atoms): 1 s on 4 vCPUs (Intel Xeon).", "Together these used 92 vCPU-hours."]}}